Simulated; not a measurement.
{"formula": "InSnO2", "space_group": "R-3m", "property": "Bader charges", "method": {"name": "r²SCAN, with Bader's analysis of the density", "program": "our DFT code", "known_error": "In our tests on over 100 crystals, our DFT code's and VASP's mean charges of an element differed by 0.01 e in the median, and by about 0.3 e at most, in perchlorates, where our DFT code's match a calculation with all the electrons."}, "notes": ["A Bader charge is not an oxidation state: in a salt it's usually smaller, and in an alloy it also counts how the atoms share the space.", "Our own script averages the atoms' charges, and gives any maximum of the density on a bond between two like atoms of a non-metal or metalloid to those atoms.", "Electrons between the atoms, as in an electride, count as an atom's unless the density has a maximum there.", "The values leave out spin–orbit coupling."], "structure": {"cell": {"a": 3.279, "c": 20.344}, "sites": [["In", "3a", 0, 0, 0], ["Sn", "3b", 0, 0, 0.5], ["O", "6c", 0, 0, 0.3873]], "relaxed_in": "r²SCAN", "starting_structure": "a calculated one from the Alexandria database"}, "values": {"mean_charges_e": {"In": 1.93, "Sn": 0.69, "O": -1.31}, "mean_basin_volumes_Å3": {"In": 11.8, "Sn": 24.0, "O": 13.7}}, "ground_state": {"method": "r²SCAN", "program": "our DFT code", "energy_above_hull_meV_per_atom": 107, "magnetic_order": "none"}, "run_times": {"this_property": ["Our DFT code, r²SCAN single point with Bader charges (4 atoms, 3,200 k-points): 16 s on 4 vCPUs (AMD EPYC)."]}}